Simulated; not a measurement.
{"formula": "CrTaO4", "space_group": "C2/m", "property": "electric field gradients and quadrupole couplings", "method": {"name": "r²SCAN+U (U = 1 eV on Cr)", "program": "dft", "known_error": "In our tests on 74 crystals, none a known magnet or with a U, 83 quadrupole couplings lay typically 10% from the measured ones, but small ones can be far off, and in four salts with nearly degenerate d orbitals Fe's Mössbauer splittings were mostly 1.6 to 3 times too large."}, "notes": ["The gradients are for atoms at rest. Vzz is the tensor's principal value of largest size. A coupling is the size of eQVzz/h, for the isotope's tabulated quadrupole moment Q (Stone, IAEA, INDC(NDS)-0833, 2021). A site's number counts its element's sites in the structure's order.", "Spin–orbit coupling is left out, which can move the gradients at and beside Ta. In our tests it moved some heavy elements' by next to nothing, and Bi's in Bi₂Se₃ by over half.", "The gradients are those of the magnetic state, whose order, uneven filling of the orbitals or slight distortion can give a site a gradient or an asymmetry that the structure's symmetry forbids. Where it makes a site's atoms differ, the largest is given. An NQR line leaves out the hyperfine field of that order, which would split it.", "The remaining notes are on the crystal's structure and ground state.", "In our tests on oxides, the gap in r²SCAN with a U missed measured ones by 0.5 eV on average, and was about as often too wide as too narrow.", "r²SCAN+U can choose the wrong magnetic order, or give one to a crystal that really has none."], "caution": "The crystal's structure or ground state is in some doubt; see the notes after the results.", "values": {"sites": {"Cr": {"Vzz_1e21_V_per_m2": -1.14, "asymmetry": 0.69, "isotope": "53Cr", "quadrupole_coupling_size_MHz": 4.12, "highest_NQR_line_MHz": 2.21}, "Ta": {"Vzz_1e21_V_per_m2": -5.99, "asymmetry": 0.33, "isotope": "181Ta", "quadrupole_coupling_size_MHz": 459, "highest_NQR_line_MHz": 97.3}, "O1": {"Vzz_1e21_V_per_m2": 2.96, "asymmetry": 0.29, "Vzz_axis": "along a (towards a neighbouring Cr)", "isotope": "17O", "quadrupole_coupling_size_MHz": 1.83, "highest_NQR_line_MHz": 0.54}, "O2": {"Vzz_1e21_V_per_m2": 2.01, "asymmetry": 0.11, "Vzz_axis": "towards a neighbouring Cr", "isotope": "17O", "quadrupole_coupling_size_MHz": 1.25, "highest_NQR_line_MHz": 0.373}, "O3": {"Vzz_1e21_V_per_m2": 2.34, "asymmetry": 0.55, "Vzz_axis": "along b", "isotope": "17O", "quadrupole_coupling_size_MHz": 1.45, "highest_NQR_line_MHz": 0.413}, "O4": {"Vzz_1e21_V_per_m2": -5.25, "asymmetry": 0.29, "Vzz_axis": "at 85° to its shortest bond (to Ta)", "isotope": "17O", "quadrupole_coupling_size_MHz": 3.25, "highest_NQR_line_MHz": 0.959}}}, "structure": {"cell": {"a": 12.336, "b": 3.877, "c": 6.581, "beta": 107.75}, "sites": [["Cr", "4i", 0.2034, 0, 0.3179], ["Ta", "4i", 0.1053, 0, 0.7269], ["O", "4i", 0.0552, 0, 0.3656], ["O", "4i", 0.1423, 0, 0.0137], ["O", "4i", 0.2602, 0, 0.6445], ["O", "4i", 0.364, 0, 0.301]], "relaxed_in": "r²SCAN+U (U = 1 eV on Cr)", "starting_structure": "a calculated one from the Alexandria database"}, "ground_state": {"method": "r²SCAN+U", "program": "dft", "energy_above_hull_meV_per_atom": 16, "magnetic_order": "antiferromagnetic"}, "notes_on_the_results": {"notes": ["By Löwdin's projections, O1's p orbital along the axis of Vzz holds 1.60 electrons, and the two across it 1.69 each on average; O3's p orbital along the axis of Vzz holds 1.65 electrons, and the two across it 1.70 each on average; O4's p orbital along the axis of Vzz holds 1.75 electrons, and the two across it 1.63 each on average. These counts move charge from anions to cations, so they compare only between sites with like neighbours, and to about 0.03 electron. In our tests an imbalance of under 0.2 electron followed the gradient poorly.", "The remaining notes are on the crystal's structure and ground state.", "The crystal lies 16 meV per atom above another structure of this formula, one from the Materials Project in space group I4_1md."]}, "run_times": {"this_property": ["r²SCAN+U single point with electric field gradients (24 atoms, 144 k-points, spin-polarised): 23 s on 16 vCPUs (AMD EPYC).", "r²SCAN+U single point (24 atoms, 144 k-points, spin-polarised): 29 s on 16 vCPUs (AMD EPYC).", "Together these used 14 vCPU-minutes."]}}